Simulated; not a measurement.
{"formula": "CaLa2YRh", "space_group": "P4/mmm", "property": "relaxed structure and formation energy", "method": {"name": "r²SCAN", "program": "dft", "known_error": "On alloys and other crystals with few anions or none in our tests, it missed measured formation enthalpies by 0.05 eV per atom and volumes by 1.5% on average. Its competing phases and elements may have used any of our builds. Put on one zero, their energies agreed within 0.13 meV per atom in nine of ten, but about one magnetic run in fifty ended in another state."}, "notes": ["A learned potential took the relaxation's first steps, and DFT finished it. No distortion of lower symmetry was looked for, except any that an order of spins or orbitals brings, so the crystal may be unstable against one.", "The hull is built from a list of measured and predicted phases of these elements, in the same method. Most of those were relaxed by a learned potential and then loosely by DFT, which in a few left the potential's cell as it was.", "In our tests the cohesive energies of 22 transition metals missed by 0.4 eV per atom on average, and a compound carries its elements' errors in proportion.", "The states at the Fermi level are averaged over about 0.1 eV.", "Our list of phases has no other structure of this formula, so none was compared."], "values": {"formation_energy_eV_per_atom": -0.307, "energy_above_hull_meV_per_atom": 86, "cohesive_energy_eV_per_atom": 4.21, "band_gap_eV": 0.0, "states_at_fermi_level_per_eV_per_atom": 1.34, "unenhanced_sommerfeld_coefficient_mJ_per_K2_per_mol_of_atoms": 3.16, "density_g_per_cm3": 4.72, "volume_Å3_per_atom": 35.84, "magnetic_order": "none", "dimensions_of_bonding": 3, "is_polar": false, "nearest_neighbours_Å": {"La–Rh": 2.81, "Y–Rh": 2.84, "Ca–Y": 3.97}, "neighbours": {"Ca": "4 Y at 3.97 Å and 8 La at 3.99 Å [cuboctahedron]", "La": "2 Rh at 2.81 Å (180° apart), 4 La at 3.97 Å, 4 Ca at 3.99 Å and 4 Y at 3.99 Å", "Y": "2 Rh at 2.84 Å (180° apart), 4 Ca at 3.97 Å and 8 La at 3.99 Å", "Rh": "4 La at 2.81 Å and 2 Y at 2.84 Å"}, "lowest_mixture_of_other_formulas": [{"formula": "La7Rh3", "space_group": "P6_3mc", "share_of_atoms": 0.4, "formation_energy_eV_per_atom": -0.572, "structure_is_from": "the Materials Project"}, {"formula": "Y5Rh2", "space_group": "C2/c", "share_of_atoms": 0.28, "formation_energy_eV_per_atom": -0.586, "structure_is_by_analogy": true}, {"formula": "Ca", "share_of_atoms": 0.2}, {"formula": "La", "share_of_atoms": 0.12}], "energy_above_that_mixture_meV_per_atom": 86}, "structure": {"cell": {"a": 5.621, "c": 5.67}, "sites": [["Ca", "1a", 0, 0, 0], ["La", "2e", 0, 0.5, 0.5], ["Y", "1c", 0.5, 0.5, 0], ["Rh", "1d", 0.5, 0.5, 0.5]], "relaxed_in": "r²SCAN", "before_relaxation": {"source": "a calculated one from the Alexandria database", "space_group": "P4/mmm", "cell": {"a": 5.636, "c": 5.641}, "sites": [["Ca", "1a", 0, 0, 0], ["La", "2e", 0, 0.5, 0.5], ["Y", "1c", 0.5, 0.5, 0], ["Rh", "1d", 0.5, 0.5, 0.5]]}}, "notes_on_the_results": {"notes": ["The formation energy is relative to fcc Ca, double hcp La, hcp Y (ferromagnetic in r²SCAN, unlike the real metal; the moments lower that metal by about 40 meV per Y atom) and fcc Rh.", "No lower state came from starting with parallel or opposed spins. The first, coarse run had moments, which died in the relaxation."]}, "run_times": {"relaxation_and_ground_state": ["The learned potential PET-MAD, first guess at the structure, which DFT may not use (5 atoms): 10 s on 4 vCPUs (AMD EPYC).", "r²SCAN single point, 9 runs (5 atoms): from 11 s (192 k-points, light settings) to 33 s (192 k-points, spin-polarised, light settings) on 4 vCPUs (Intel Xeon), summing to 3.6 min.", "r²SCAN relaxation, 3 runs (5 atoms): from 9 s to 26 s (both of those: 250 k-points, spin-polarised, 6 steps) on 16 vCPUs, summing to 47 s.", "r²SCAN single point with band energies (5 atoms, 250 k-points, bands at 138 k-points): 23 s on 4 vCPUs (Intel Xeon).", "Together these used 29 vCPU-minutes."]}}